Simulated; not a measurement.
{"formula": "Y3Au2Zn3", "space_group": "Cmcm", "property": "orbital make-up of the electronic states", "method": {"name": "r²SCAN, with Löwdin's projections of the states", "program": "our DFT code", "known_error": "In our tests on 61 crystals, our DFT code and VASP agreed within 0.05 eV on a centre and 1 point on a share nine times in ten, but another choice of orbitals often changes a share by 10 to 60% of itself, and typically moves a centre by 0.1 eV, or by 0.3 for an early metal's d and 0.7 for a metal's p."}, "notes": ["Our DFT code projects the states on free atoms' orbitals, made orthogonal by Löwdin's method, and our own script averages over energy, so counts and shares are approximate.", "A shell's centre is the mean energy of the middle 80% of its filled states, over all its element's atoms, and its marks are the means around their 10% and 90% points. Its count includes its share of the bonds, so a formally empty shell has one too.", "In our tests against measurement (in arXiv:1505.05245 and arXiv:2007.11150), r²SCAN put the d states of Zn and Cd 1.6 to 3.2 eV too high.", "Energies are from the Fermi level, and states are counted down to −12 eV, or −17 for Y 4d and Zn 3d. A shell may have gaps between its marks, so its centre is a mean and needn't be a level. Weight in a distant band can pull a mark far out, and the centre too.", "Densities of states are of both spins, and are converged to about 5%, except beside narrow peaks and in dips. Those at the Fermi level are averaged over about 0.1 eV, so beside a steep edge they take in its tail.", "The rest of the states lies in shells that aren't named, such as most elements' outer s, or in no orbital, as between the atoms. Most metals' empty p shells aren't projected on, so their neighbours' counts and shares take in part of that weight.", "The d shell of Y is wide enough to take in part of the neighbours' states, so its weight in the filled states and at the Fermi level can be too high.", "These states are calculated without spin–orbit coupling, which would split Au 5d."], "values": {"filled_shells": {"Y 4d": {"electrons_per_atom": 2.3, "centre_eV": -2.1, "lower_mark_eV": -6.0, "upper_mark_eV": -0.2}, "Au 5d": {"electrons_per_atom": 9.6, "centre_eV": -5.14, "lower_mark_eV": -6.4, "upper_mark_eV": -4.3}, "Zn 3d": {"electrons_per_atom": 9.9, "centre_eV": -7.4, "lower_mark_eV": -7.7, "upper_mark_eV": -6.9}}, "states_at_the_fermi_level_per_eV_per_atom": 0.75, "mean_states_per_eV_per_atom_in_ranges_from_the_fermi_level": {"−1.5 to 0 eV": 0.55, "−0.3 to 0 eV": 0.59, "0 to 0.3 eV": 0.8, "0 to 1.5 eV": 0.69}, "shares_at_the_fermi_level_percent": {"Y 4d": 61, "Au 5d": 2, "Zn 3d": 1, "the rest": 37}, "states_at_the_fermi_level_per_eV_per_atom_of_its_element": {"Y 4d": 1.21, "Au 5d": 0.065, "Zn 3d": 0.011}}, "structure": {"cell": {"a": 4.457, "b": 10.397, "c": 14.705}, "sites": [["Y", "4c", 0, 0.1321, 0.25], ["Y", "8f", 0, 0.4034, 0.103], ["Au", "8f", 0, 0.3025, 0.6051], ["Zn", "4c", 0, 0.847, 0.25], ["Zn", "8f", 0, 0.1068, 0.0407]], "relaxed_in": "r²SCAN", "starting_structure": "a calculated one from the Alexandria database"}, "ground_state": {"method": "r²SCAN", "program": "our DFT code", "energy_above_hull_meV_per_atom": 52, "magnetic_order": "none"}, "notes_on_the_results": {"notes": ["Within 1.5 eV of the Fermi level the density of states, per eV and atom and averaged over about 0.1 eV, is highest (0.92) at +0.90 eV. It stays above half of that from −1.13 to +1.33 eV. Within 1.5 eV of the Fermi level it is lowest (0.32) at the upper end of that range."]}, "run_times": {"this_property": ["Our DFT code, r²SCAN single point with density of states (16 atoms, 243 k-points, 1,280-point k-mesh for the density of states): 1.7 min on 16 vCPUs (Intel Xeon)."]}}